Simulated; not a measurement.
{"formula": "CuAgIn2", "space_group": "Imm2", "property": "plasma frequency and Fermi velocity", "method": {"name": "r²SCAN", "program": "The DFT code and BoltzTraP2 26.3.1", "known_error": "In our tests on 28 metals, its plasma frequencies missed the measured ones by 13% in the median and were mostly too high, most of all in the magnets Fe and FeSn, at 1.7 and 2.6 times the measured."}, "notes": ["BoltzTraP2 interpolated the bands from 410 irreducible k-points. The sums over the Fermi surface are at 300 K, without spin–orbit coupling. The plasma frequency is Drude's, unscreened. All electrons are taken to have one mean free path λ, which isn't calculated. Correlations that make electrons heavier are left out."], "structure": {"cell": {"a": 2.927, "b": 4.432, "c": 12.117}, "sites": [["Cu", "2a", 0, 0, 0], ["Ag", "2b", 0, 0.5, 0.3033], ["In", "2a", 0, 0, 0.477], ["In", "2b", 0, 0.5, 0.6968]], "relaxed_in": "r²SCAN", "starting_structure": "a calculated one from the Alexandria database"}, "values": {"plasma_frequency_eV": 7.16, "rms_fermi_velocity_1e5_m_per_s": 11.7, "resistivity_times_mean_free_path_1e-16_ohm_m2": 11.7, "lowest_plasma_frequency_eV": 6.95, "highest_plasma_frequency_eV": 7.38, "resistivity_times_mean_free_path_along_best_axis_1e-16_ohm_m2": 11.0, "resistivity_times_mean_free_path_along_worst_axis_1e-16_ohm_m2": 12.2}, "ground_state": {"method": "r²SCAN", "program": "dft", "energy_above_hull_meV_per_atom": 88, "magnetic_order": "none"}, "notes_on_the_results": {"notes": ["The plasma frequency is 7.38 eV along b, 7.16 along c and 6.95 along a, with a root mean square of 7.16. On their own k-mesh, these sums have 0.28 states per eV and atom at the Fermi level.", "The resistivity times λ is 11.0 × 10⁻¹⁶ Ω m² along b, 12.0 along c and 12.2 along a, with a harmonic mean of 11.7."]}, "run_times": {"this_property": ["r²SCAN single point with band energies, 3 runs (4 atoms, 560 k-points): from 21 s (bands at 176 k-points) to 35 s (bands at 320 k-points) on 4 vCPUs (Intel Xeon), summing to 87 s.", "BoltzTraP2, band interpolation and Boltzmann transport, 2 runs (4 atoms, 4 bands): 7 s (176 irreducible k-points) and 7 s (410 irreducible k-points) on 4 vCPUs (AMD EPYC).", "Together these used 6.7 vCPU-minutes."]}}